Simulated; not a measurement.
{"formula": "Ba9Ca3La4Fe8O30", "space_group": "P1", "property": "effective masses", "method": {"name": "r²SCAN+U without spin–orbit coupling or phonons, as the bare bands' conductivity masses, averaged over each edge's carriers at 300 K", "program": "The DFT code and BoltzTraP2 26.3.1"}, "notes": ["A carrier's mass is the harmonic mean over directions.", "The distance to the next band is the least at one k-point, among the states within 0.1 eV of the edge.", "A density-of-states mass is that of one band with both spins which would hold as many carriers.", "The moments are held in their order, which a real crystal may have lost at 300 K. Another order, even of nearly the same energy, can halve or double a heavy mass.", "Values are capped at 50 mₑ. A heavier mass is only rough, and the interpolation's noise can make it far too light.", "These masses can depend strongly on the U, and with the same U two codes differed by a quarter in one of our tests. Real carriers in such a crystal may hop as small polarons, which are left out.", "Coordinates of k are in the reciprocal axes of the conventional cell.", "The remaining notes are on the crystal's structure and ground state.", "In our tests on oxides, the gap in r²SCAN with a U missed measured ones by 0.5 eV on average, and was about as often too wide as too narrow.", "r²SCAN+U can choose the wrong magnetic order, or give one to a crystal that really has none."], "caution": "Some of these results are doubtful; see the notes after them.", "structure": {"cell": {"a": 6.98, "b": 11.68, "c": 11.692, "alpha": 119.92, "beta": 90.1, "gamma": 89.92}, "sites": [["Ba", "1a", 0, 0, 0], ["Ba", "1a", 0.001, 0.5261, 0.5285], ["Ba", "1a", 0.3073, 0.845, 0.6868], ["Ba", "1a", 0.4798, 0.8412, 0.1767], ["Ba", "1a", 0.4815, 0.3434, 0.6849], ["Ba", "1a", 0.4835, 0.3402, 0.1737], ["Ba", "1a", 0.7995, 0.5031, 0.0075], ["Ba", "1a", 0.817, 0.1766, 0.3469], ["Ba", "1a", 0.9962, 0.0063, 0.524], ["Ca", "1a", 0.1677, 0.6554, 0.8689], ["Ca", "1a", 0.3134, 0.1764, 0.3479], ["Ca", "1a", 0.6604, 0.1353, 0.8276], ["La", "1a", 0.1553, 0.2203, 0.8696], ["La", "1a", 0.1546, 0.6538, 0.3022], ["La", "1a", 0.6572, 0.6977, 0.8265], ["La", "1a", 0.655, 0.6983, 0.3921], ["Fe", "1a", 0.3451, 0.5109, 0.0103], ["Fe", "1a", 0.4817, 0.5277, 0.5247], ["Fe", "1a", 0.4856, 0.0011, 0.5274], ["Fe", "1a", 0.4865, 0.9999, 0.9927], ["Fe", "1a", 0.8463, 0.8478, 0.6853], ["Fe", "1a", 0.986, 0.3491, 0.172], ["Fe", "1a", 0.9885, 0.353, 0.6994], ["Fe", "1a", 0.9889, 0.8248, 0.1696], ["O", "1a", -0.0017, 0.0073, 0.7634], ["O", "1a", 0.108, 0.2674, 0.2534], ["O", "1a", 0.1071, 0.2693, 0.5347], ["O", "1a", 0.1105, 0.9882, 0.2537], ["O", "1a", 0.1573, 0.4252, 0.1003], ["O", "1a", 0.1586, 0.4301, 0.8467], ["O", "1a", 0.1588, 0.678, 0.0951], ["O", "1a", 0.3408, 0.1099, 0.6758], ["O", "1a", 0.3436, 0.1093, 0.9513], ["O", "1a", 0.3459, 0.5741, 0.6787], ["O", "1a", 0.3483, 0.5731, 0.4134], ["O", "1a", 0.3509, 0.845, 0.4152], ["O", "1a", 0.3504, 0.8451, 0.9477], ["O", "1a", 0.4854, 0.343, 0.9303], ["O", "1a", 0.487, 0.5938, 0.1811], ["O", "1a", 0.4952, 0.593, 0.9317], ["O", "1a", 0.5517, 0.0879, 0.1694], ["O", "1a", 0.5574, 0.0861, 0.4372], ["O", "1a", 0.5501, 0.3522, 0.4355], ["O", "1a", 0.6635, 0.6698, 0.5936], ["O", "1a", 0.665, 0.9302, 0.8497], ["O", "1a", 0.6657, 0.9298, 0.5978], ["O", "1a", 0.8366, 0.4974, 0.7303], ["O", "1a", 0.8352, 0.7969, 0.0277], ["O", "1a", 0.846, 0.2373, 0.0208], ["O", "1a", 0.8485, 0.5024, 0.2876], ["O", "1a", 0.8519, 0.239, 0.7394], ["O", "1a", 0.8538, 0.7873, 0.2868], ["O", "1a", 0.9876, 0.7592, 0.7656], ["O", "1a", 0.9898, 0.7599, 0.5153]], "relaxed_in": "r²SCAN+U (U = 2.5 eV on Fe)", "starting_structure": "a calculated one from the Materials Project"}, "values": {"electron_mass_mₑ": 18, "electron_masses_by_direction_mₑ": {"at 2° from the normal to the bc plane": 11, "at 2° from b": 14, "normal to the ab plane": "over 50"}, "electron_density_of_states_mass_mₑ": 6.0, "effective_density_of_conduction_states_at_300_K_per_cm3": 3.7e+20, "conduction_bottom_at": "zone-boundary point k = (0, 0, 0.5)", "distance_to_the_next_conduction_band_of_its_spin_eV": 0.01, "distance_to_the_conduction_bottom_of_the_other_spin_eV": 0.17, "hole_mass_mₑ": 6.9, "hole_masses_by_direction_mₑ": {"at 3° from the normal to the bc plane": 3.2, "at 3° from c": 13, "normal to the ac plane": 20}, "hole_density_of_states_mass_mₑ": 2.7, "effective_density_of_valence_states_at_300_K_per_cm3": 1.1e+20, "valence_top_at": "Γ", "distance_to_the_next_valence_band_of_its_spin_eV": 0.04, "distance_to_the_valence_top_of_the_other_spin_eV": 0.12}, "ground_state": {"method": "r²SCAN+U", "program": "dft", "energy_above_hull_meV_per_atom": 0, "magnetic_order": "ferrimagnetic", "kind_of_order_is_decided_in_this_method": false}, "notes_on_the_results": {"notes": ["Electrons, whose edge lies at the zone-boundary point k = (0, 0, 0.5): 10.7 mₑ at 2° from the normal to the bc plane, 14.4 at 2° from b and 150 normal to the ab plane, with a harmonic mean of 17.7. Their density-of-states mass, that of one band with both spins which would hold as many carriers as all their valleys do, is 5.98 mₑ. At the edge's own wavevector, the next band of its spin lies 0.16 eV higher. Among the states within 0.1 eV of the edge, that vertical distance falls to about 0.01 eV. The other spin's edge lies about 0.17 eV higher.", "The remaining notes are on the crystal's structure and ground state.", "The magnetic order is undecided, since the lowest states are too close to rank with confidence.", "The gap depends on the order: in r²SCAN+U and on the same k-points, another state, with opposed spins and no net moment, has a gap that is 0.05 eV wider."], "on_the_method": {"known_error": "We have no test on magnets or on bands as narrow as its electrons' and holes', whose masses depend strongly on the functional and the U, and whose real carriers often hop as small polarons."}}, "run_times": {"this_property": ["r²SCAN+U single point with band energies, 7 runs (54 atoms, 64 k-points, spin-polarised): from 2.7 min (bands at 37 k-points) to 17 min (bands at 160 k-points) on 16 vCPUs, summing to 63 min.", "BoltzTraP2, band interpolation and Boltzmann transport (54 atoms, 34 bands, 180 irreducible k-points): 10 s on 4 vCPUs (Intel Xeon).", "Together these used 17 vCPU-hours."]}}